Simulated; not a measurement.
{"formula": "RuP4", "space_group": "P-1", "property": "surface energy and band edges", "of": {"face": "(1 1 -2)", "termination": "P, with P at 0.08 Å, 2 P at 0.19 Å, P at 0.28 Å, P at 0.38 Å and 3 Ru at 0.66 Å beneath it as cut"}, "method": {"name": "r²SCAN on a slab, with HSE06 for the band edges that are marked so", "program": "dft", "known_error": "In our tests on ten faces, ionisation energies were on average 0.4 eV off in HSE06 and 0.8 in r²SCAN, and up to 1.1 and 1.7 too low (MgO), and seven faces' affinities 0.3 and 0.4 eV off on average, and up to 0.9 and 1.2; the surface energy is untested."}, "notes": ["The band edges given are the crystal's own.", "Broken P–P bonds may be left dangling, and a face that rebonds can have a far lower energy and other band edges.", "The surface stress is rough: in our test on one face of a metal, it went from 0.8 to 1.9 N/m with the mesh and the thickness.", "The cut breaks 7.3 Ru–P (2.38 to 2.39 Å) and 3.7 P–P (2.20 to 2.24 Å) bonds per nm², for the two new faces together.", "The slab is bare and stoichiometric. A learned potential (PET-OMat) chose its cut and starting positions, from which r²SCAN relaxed it, with its middle held. A reconstruction may have been missed.", "The remaining notes are on the crystal's structure and ground state.", "The gap in r²SCAN is typically 20 to 30% too narrow, by our tests."], "caution": "Some of these results are doubtful; see the notes after them.", "values": {"surface_energy_J_per_m2": 1.22, "ionisation_energy_eV": 5.74, "electron_affinity_eV": 4.43, "ionisation_energy_hse06_eV": 6.11, "electron_affinity_hse06_eV": 4.19, "work_function_eV": 5.14, "gap_at_face_eV": 0.0, "tensile_surface_stress_averaged_over_directions_N_per_m": 0.6, "outer_atoms_move_out_from_slab_middle_A": {"P": -0.07}}, "structure": {"cell": {"a": 4.732, "b": 7.17, "c": 7.548, "alpha": 111.1, "beta": 90.37, "gamma": 100.52}, "sites": [["Ru", "1a", 0, 0, 0], ["Ru", "2i", 0.0587, 0.6265, 0.3291], ["P", "2i", 0.1787, 0.1616, 0.7849], ["P", "2i", 0.2059, 0.7042, 0.8759], ["P", "2i", 0.273, 0.4272, 0.4508], ["P", "2i", 0.3409, 0.914, 0.5625], ["P", "2i", 0.3912, 0.1691, 0.2316], ["P", "2i", 0.4016, 0.6317, 0.0993]], "relaxed_in": "r²SCAN", "starting_structure": "a measured one from the Crystallography Open Database", "slab": {"atoms": 90, "thickness_A": 17.2, "surface_cell": {"a": 8.89, "b": 9.28, "gamma": 96.8}}}, "ground_state": {"method": "r²SCAN", "program": "dft", "energy_above_hull_meV_per_atom": 0, "magnetic_order": "none"}, "notes_on_the_results": {"notes": ["The face has states of its own at the Fermi level. Moments or a larger reconstruction could open a gap and lower the energy.", "The band edges in HSE06 rest on its gap for the crystal, of 1.92 eV. In our tests on eight semiconductors of Ru or Ir, HSE06's gaps were 0.3 eV wider than measured on average, and r²SCAN's were the nearer in six.", "HSE06 was run on a mesh that is coarse for a slab with no gap, so its band edges are less sure."]}, "run_times": {"this_property": ["The learned potential PET-OMat, first guess at the structure, which DFT may not use (15 atoms): 8 s on 4 vCPUs (AMD EPYC).", "The learned potential PET-OMat, screening and relaxations of candidate slabs, 3 runs (at most 128 atoms): from 89 s (1 face) to 10 min (18 faces) on 16 vCPUs (AMD EPYC), summing to 14 min.", "r²SCAN relaxation in a fixed cell, 8 runs (cell with vacuum): from 26 s (60 atoms, 4 k-points, 7 steps) to 1.9 min (90 atoms, 20 k-points, 7 steps) on 16 vCPUs (AMD EPYC), summing to 10 min.", "r²SCAN single point, 12 runs: from 14 s (60 atoms, 9 k-points, cell with vacuum) to 2.7 min (90 atoms, 42 k-points, cell with vacuum) on 16 vCPUs, summing to 13 min.", "HSE06 single point with band energies (15 atoms, 72 k-points, bands at 8 k-points): 39 s on 16 vCPUs (AMD EPYC).", "r²SCAN single point with band energies, 2 runs (15 atoms, bands at 1 k-point): 10 s (40 k-points) and 15 s (72 k-points) on 4 vCPUs (AMD EPYC).", "r²SCAN single point with band energies (135 atoms, 8 k-points, bands at 14 k-points, cell with vacuum): 3.5 min on 16 vCPUs (AMD EPYC).", "HSE06 single point, 2 runs (60 atoms, 9 k-points, cell with vacuum): 2.9 to 3.4 h each on 16 vCPUs (AMD EPYC).", "HSE06 single point (90 atoms, 4 k-points, cell with vacuum): 2.2 h on 32 vCPUs (AMD EPYC).", "Together these used 183 vCPU-hours.", "These runs were for 3 cuts of its faces together."]}}